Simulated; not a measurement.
{"step": "N2H4* → 2 NH2*", "covered_by": "acac*, 3 in the cell, or 1.7 a nm²", "abbreviations": {"acac": "acetylacetonate, C5H7O2"}, "face": "Rh(211)", "about": "Part of a network of reactions for the thermal atomic layer deposition of Rh on itself. The slab was cut from the crystal at rev-vdW-DF2's lattice (a = 3.811 Å), and is 8.4 Å thick, with its lowest 50% of atoms held. It has (111) terraces three atoms wide, between (100) steps. In rev-vdW-DF2's tests of this slab with Cl, CO and an adatom, a finer k-mesh than the energies' moved an energy of adsorption by up to 0.02 eV (1.3%), a wider cell (where the site was the same) by 0.006 eV (0.4%), and more held layers by 0.03 eV (1.7%), where the percentages are of those energies' mean size. The clean slab has no moment in rev-vdW-DF2, but r²SCAN+rVV10 has a magnetic state that is 2 meV an atom lower, which isn't used.", "method": "Plane-wave PAW DFT in our DFT code. rev-vdW-DF2 made the structures and vibrations, from starts that learned potentials proposed, and r²SCAN+rVV10, optB88-vdW and RPBE are single points on those structures. optB88-vdW is close kin to rev-vdW-DF2, so their agreement shows little. RPBE has no dispersion, so it binds large fragments too weakly, to the slab and to each other. A star marks what is adsorbed. Energies are electronic, with no zero-point energy unless they say so. PET-MAD ran with D3 dispersion. The slab is Rh120, with its lowest 60 atoms held, in a cell of 1.78 nm² by 25 Å, with a dipole correction. Its k-mesh is 2×2 shifted for structures and 2×2 shifted for energies, which are extrapolated from a Gaussian smearing of 0.2 eV. Each energy had a search for lower electronic states. rev-vdW-DF2's also tested for a magnet, and the other methods have spin only where it found one. In a bond or a structure the slab's atoms are marked (s) and the layer's (l), and z is from the slab's highest atom under the layer alone. Atoms count as bonded within 1.22 times the sum of their covalent radii plus 0.1 Å, and hollows of different stacking aren't told apart. Wavenumbers are with the slab held still, so by the reduced mass the stretch of a bond to one of its atoms is too low, by up to about half where that atom is much the lighter. The layer is held still too, so the stretch of a heavy atom's bond to one of its light atoms can be several times too low. The layer's copies are spectators, and whatever the equation names is added to them. Every structure has that same count, which stay whole on the slab but are arranged anew, and its energy is taken against the layer alone, as its own search arranged it, which needn't be the lowest way. What is added can squeeze the spectators into the rest of a small cell, which can cost more than on a wide face at this coverage. Only a metal atom that is added, bare or in a complex, may bond to spectators, and not if one of its ligands is their like. Any other bond to one counts as another species, and so as another step. Whether such a layer would form, or last at a process's temperature, isn't tested here. Each reactant and product is at its lowest found, in a cell of its own with the whole layer.", "the_layer_alone_in_rev-vdW-DF2": {"copies_by_their_bonds": {"C to 1 Rh (×2); O to 1 Rh (×2)": 2, "C to 1 Rh (×3); O to 1 Rh (×2)": 1}}, "search": "The learned potential PET-MAD began 18 scans and 40 guesses with the bonds half made, tried tops in 112 further arrangements of the spectators, and refined the lowest. DFT tried 3 of its lowest paths, and a lower one may exist. Moves between sites, of the spectators too, are taken to be faster than the step.", "known_errors": ["Against 15 barriers of small molecules on Ru, Rh, Ir and NiAl, derived from measurements (three are those of functionals that match molecular beams, one of them RPBE), the mean absolute error was 0.41 eV (46% of the mean size) in rev-vdW-DF2, 0.50 (55%) in r²SCAN+rVV10, 0.35 (39%) in optB88-vdW and 0.16 (18%) in RPBE. On average rev-vdW-DF2 put the 7 from the gas 0.56 eV (77%) too low, the 5 splittings on the surface 0.29 eV (31%) too low and the 3 recombinations 0.28 eV (22%) too high. In rev-vdW-DF2, 29 differences between them of over 0.2 eV (0.87 on average) were 58% off, and 86% had the right sign. So rev-vdW-DF2 missed our pass mark (0.2 eV and 25%, with differences under 50% off and 85% right in sign). RPBE met it. Trends between faces are barely tested. No measured case had a halogen, a precursor or a large ligand, or was on Mo or a silicide.", "That check is of clean faces. Among spectators only two values were checked, water's binding among O on Ru and CO's barrier to burning among O on Rh (with 0.44 of a layer, against the measured 0.5), and the mean absolute error was 0.18 eV (20% of the mean size) in rev-vdW-DF2, 0.33 (37%) in r²SCAN+rVV10, 0.18 (21%) in optB88-vdW and 0.27 (30%) in RPBE. These are too few for a pass.", "A lower arrangement may exist. A fragment that is no step's reactant has seldom had such a start.", "Of 161 random states and tops on covered faces, a search twice as long from another seed found one lower by over 0.1 eV for 29 (18%), by 1.12 eV at most, and only a higher one for 25. It found one for 1 of the 2 that had none.", "In 14 random cases with no spin in the narrower cells, VASP's r²SCAN+rVV10 gave the saddles' heights over their two ends within 0.008 eV of this program's on average (1.0% of their mean size), and 0.04 eV at worst."], "outcome": "The top is a saddle that was converged on DFT's forces, with a negative curvature along its mode. DFT relaxations from its two sides gave the structures before and after it. Those could stop at 0.05 eV/Å, so either may be a shelf and no true minimum.", "top_above_the_reactants_eV": {"covered": {"rev-vdW-DF2": 0.5, "r²SCAN+rVV10": 0.59, "optB88-vdW": 0.41, "RPBE": 0.31, "range": "0.28 eV, 62% of their mean size (0.18 eV without RPBE)"}, "clean": {"rev-vdW-DF2": 0.36, "r²SCAN+rVV10": 0.46, "optB88-vdW": 0.32, "RPBE": 0.26}}, "top_above_the_free_molecule_eV": {"covered": {"rev-vdW-DF2": -1.36, "r²SCAN+rVV10": -1.47, "optB88-vdW": -1.41, "RPBE": -0.47, "range": "1.00 eV, 85% of their mean size (0.11 eV without RPBE)", "signs": "agree"}, "clean": {"rev-vdW-DF2": -1.43, "r²SCAN+rVV10": -1.52, "optB88-vdW": -1.44, "RPBE": -0.67}}, "top_above_the_products_eV": {"covered": {"rev-vdW-DF2": 2.39, "r²SCAN+rVV10": 2.6, "optB88-vdW": 2.36, "RPBE": 2.38, "range": "0.24 eV, 10% of their mean size (0.24 eV without RPBE)"}, "clean": {"rev-vdW-DF2": 2.46, "r²SCAN+rVV10": 2.69, "optB88-vdW": 2.44, "RPBE": 2.39}}, "reaction_energy_eV": {"covered": {"rev-vdW-DF2": -1.89, "r²SCAN+rVV10": -2.01, "optB88-vdW": -1.94, "RPBE": -2.07, "range": "0.18 eV, 9% of their mean size (0.12 eV without RPBE)", "signs": "agree"}, "clean": {"rev-vdW-DF2": -2.1, "r²SCAN+rVV10": -2.23, "optB88-vdW": -2.12, "RPBE": -2.12}}, "rise_of_the_top_from_the_clean_face_eV": {"rev-vdW-DF2": 0.07, "r²SCAN+rVV10": 0.04, "optB88-vdW": 0.03, "RPBE": 0.19, "range": "0.16 eV, of values near zero (0.04 eV without RPBE)", "signs": "too near zero to tell"}, "rates": {"about": "By transition-state theory, at kT/h over the highest in free energy of the top and the two sides, with no tunnelling, diffusion or count of equivalent paths. Where two fragments meet, a constant is per site, and is to be multiplied by both coverages. The adsorbate's atoms vibrate harmonically on a rigid slab, with imaginary modes and those under 50 cm⁻¹ raised to that, which understates the entropy of what is loosely bound. They leave out the layer's own vibrations and the entropy of its arrangements.", "°C": [200, 300, 400], "forward": {"rev-vdW-DF2_zero_point_change_to_the_top_eV": -0.14, "rev-vdW-DF2_prefactor_over_the_top_at_300_°C_per_s": "6.3e+13", "log10_rate_constant_per_s": {"rev-vdW-DF2": [9.9, 10.7, 11.2], "r²SCAN+rVV10": [8.9, 9.8, 10.5], "optB88-vdW": [10.7, 11.4, 11.8], "RPBE": [11.9, 12.3, 12.6], "range": [3.0, 2.5, 2.1], "range_without_RPBE": [1.8, 1.6, 1.3]}}, "backward": {"rev-vdW-DF2_zero_point_change_to_the_top_eV": -0.03, "rev-vdW-DF2_prefactor_over_the_top_at_300_°C_per_s": "1.4e+13", "log10_rate_constant_per_s": {"rev-vdW-DF2": [-12.1, -7.6, -4.5], "r²SCAN+rVV10": [-14.3, -9.5, -6.1], "optB88-vdW": [-11.7, -7.3, -4.3], "RPBE": [-11.9, -7.5, -4.4], "range": [2.6, 2.2, 1.8], "range_without_RPBE": [2.6, 2.2, 1.8]}}, "from_the_gas": {"about": "Of an ideal gas that is trapped at every collision, and then either leaves or takes this step, on 15 sites a nm². It assumes a free way to where the path begins, which may be a ready hole in the layer, so the real chance may be orders of magnitude lower.", "collisions_per_site_and_s_at_10_Pa": [14000.0, 13000.0, 12000.0], "log10_chance_per_collision_if_the_way_in_is_free": {"rev-vdW-DF2": [0.0, 0.0, 0.0], "r²SCAN+rVV10": [0.0, 0.0, 0.0], "optB88-vdW": [0.0, 0.0, 0.0], "RPBE": [0.0, 0.0, -0.1], "range": [0.0, 0.0, 0.1], "range_without_RPBE": [0.0, 0.0, 0.0]}}}, "in_rev-vdW-DF2": {"apart": {"N2H4*": "N to 1 Rh (×2)", "NH2*": "N to 2 Rh"}, "along_the_path": {"before": {"eV_against_the_top_on_the_structures_mesh": -0.39, "parting_N1–N4_Å": 1.46, "bonded": "N to 1 Rh (×2)"}, "top": {"eV_against_the_top_on_the_structures_mesh": 0.0, "parting_N1–N4_Å": 1.92, "bonded": "N to 1 Rh (×2)"}, "after": {"eV_against_the_top_on_the_structures_mesh": -0.77, "parting_N1–N4_Å": 3.04, "bonded": "N to 1 Rh (×2)"}}, "at_the_top": {"bonds_to_the_slab_Å": {"N1–Rh(s)": [1.99], "N4–Rh(s)": [1.99]}, "own_bonds_Å": {"N1–H2": 1.03, "N1–H3": 1.03, "N4–H5": 1.03, "N4–H6": 1.03}, "bader_charge_e": -0.02, "bader_charges_e": {"N1": -0.76, "H2": 0.38, "H3": 0.38, "N4": -0.76, "H5": 0.38, "H6": 0.38}, "work_function_eV": {"the_layer_alone": 4.52, "with_it": 4.09}, "wavenumbers_cm-1": "321i 52 73 196 434 445 522 558 738 790 803 860 1440 1467 3320 3327 3430 3433", "to_the_nearest_spectators_Å": ["H5–H(l) 2.69", "H2–H(l) 3.35", "N1–O(l) 3.43"], "structure_Å": "N1 0.00 0.00 1.93; H2 0.86 -0.14 2.48; H3 -0.81 -0.32 2.47; N4 -0.23 1.91 1.92; H5 0.67 2.20 2.34; H6 -0.99 2.09 2.58; Rh(s) 0.03 -0.37 -0.02; Rh(s) -0.48 2.27 -0.02; H(l) 1.66 4.68 2.09; H(l) 4.17 -0.24 2.03; O(l) 0.70 -3.36 2.07"}}, "notes": ["Some of the clean face's values are from a cell of another width."], "doubts": ["The barrier to getting through the layer from the gas has no estimate here, and may be what limits this step."], "run_times": ["a search for a fragment's layers with the learned potential PET-MAD (260 atoms): 11,988 s on 16 vCPUs (AMD EPYC).", "anneals by molecular dynamics, and relaxations with a learned potential, and not DFT (162 atoms): 139 s on one shared H100.", "relaxations with a learned potential, and not DFT (162 atoms): 3 s on one shared H100.", "rev-vdW-DF2 relaxation of a slab in our DFT code, 4 runs (162 atoms): 449 to 1,946 s each on 16 vCPUs (AMD EPYC).", "rev-vdW-DF2 single point on a slab in our DFT code, with a search for lower electronic states, 4 runs (162 to 168 atoms): 250 to 1,152 s each on 16 vCPUs (AMD EPYC, Intel Xeon).", "a search for a fragment's poses with the learned potential PET-MAD (126 atoms): 381 s on 16 vCPUs (AMD EPYC).", "a search for a step's saddles with the learned potential PET-MAD, 2 runs (126 to 168 atoms): 2,212 to 3,647 s each on 16 vCPUs (AMD EPYC).", "a search for a fragment's poses among spectators with the learned potential PET-MAD (168 atoms): 777 s on 16 vCPUs (Intel Xeon).", "rev-vdW-DF2 search for a saddle and its ends in our DFT code, with the learned potential PET-MAD choosing the steps (168 atoms): 5,463 s on 16 vCPUs (Intel Xeon).", "r²SCAN+rVV10 single point on a slab in our DFT code, with a search for lower electronic states, 2 runs (162 to 168 atoms): 286 to 312 s each on 16 vCPUs (AMD EPYC).", "optB88-vdW single point on a slab in our DFT code, with a search for lower electronic states, 2 runs (162 to 168 atoms): 91 to 106 s each on 16 vCPUs (AMD EPYC).", "RPBE single point on a slab in our DFT code, with a search for lower electronic states, 2 runs (162 to 168 atoms): 105 to 128 s each on 16 vCPUs (Intel Xeon).", "rev-vdW-DF2 force constants of an adsorbate by finite differences in our DFT code (168 atoms): 2,258 s on 16 vCPUs (Intel Xeon)."]}